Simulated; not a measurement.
{"formula": "C10H13NaO9", "space_group": "P-1", "property": "Bader charges", "method": {"name": "r²SCAN+rVV10, with Bader's analysis of the density", "program": "our DFT code", "known_error": "In our tests on over 100 crystals, our DFT code's and VASP's mean charges of an element differed by 0.01 e in the median, and by about 0.3 e at most, in perchlorates, where our DFT code's match a calculation with all the electrons."}, "notes": ["Sites are numbered by element in the order of the structure's list, and are given only where an element's atoms differ by 0.05 e or more.", "A Bader charge is not an oxidation state: in a salt it's usually smaller, and in an alloy it also counts how the atoms share the space.", "Our own script averages the atoms' charges, and gives any maximum of the density on a bond between two like atoms of a non-metal or metalloid to those atoms.", "The remaining notes are on the crystal's structure and ground state.", "The gap in r²SCAN+rVV10 is typically 20 to 30% too narrow, by our tests."], "caution": "The crystal's structure or ground state is in some doubt; see the notes after the results.", "values": {"mean_charges_e": {"Na": 0.9, "H": 0.31, "C": 0.65, "O": -1.26}, "charges_of_unlike_sites_e": {"H1": 0.08, "H2": 0.63, "H3": 0.65, "H4": 0.08, "H5": 0.66, "H6": 0.09, "H7": 0.67, "H8": 0.09, "H9": 0.07, "H10": 0.1, "H11": 0.08, "H12": 0.65, "H13": 0.1, "C1": -0.05, "C2": 1.74, "C3": -0.04, "C4": 1.73, "C5": -0.09, "C6": -0.04, "C7": 1.7, "C8": 1.68, "C9": -0.06, "C10": -0.07}, "mean_basin_volumes_Å3": {"Na": 8.2, "H": 4.3, "C": 7.6, "O": 16.4}}, "structure": {"cell": {"a": 5.141, "b": 9.754, "c": 13.147, "alpha": 112.18, "beta": 96.4, "gamma": 103.27}, "sites": [["Na", "2i", 0.1623, 0.3756, 0.4792], ["H", "2i", 0.0852, 0.2315, 0.891], ["H", "2i", 0.1315, 0.8566, 0.4708], ["H", "2i", 0.1261, 0.1885, 0.628], ["H", "2i", 0.0829, 0.3429, 0.1043], ["H", "2i", 0.1111, 0.6515, 0.327], ["H", "2i", 0.1716, 0.6796, 0.1432], ["H", "2i", 0.1744, 0.8286, 0.8], ["H", "2i", 0.2626, 0.9313, 0.0487], ["H", "2i", 0.2999, 0.572, 0.9011], ["H", "2i", 0.2896, 0.2088, 0.0697], ["H", "2i", 0.5219, 0.8453, 0.0856], ["H", "2i", 0.4467, 0.12, 0.399], ["H", "2i", 0.4964, 0.5647, 0.1345], ["C", "2i", 0.1282, 0.7761, 0.1308], ["C", "2i", 0.1621, 0.0595, 0.2526], ["C", "2i", 0.2832, 0.3264, 0.1119], ["C", "2i", 0.3348, 0.6541, 0.7326], ["C", "2i", 0.3035, 0.936, 0.2191], ["C", "2i", 0.3317, 0.8723, 0.0965], ["C", "2i", 0.3528, 0.5245, 0.3136], ["C", "2i", 0.4736, 0.061, 0.6965], ["C", "2i", 0.4779, 0.545, 0.8716], ["C", "2i", 0.468, 0.4178, 0.23], ["O", "2i", -0.0191, 0.0571, 0.1798], ["O", "2i", 0.0098, 0.2298, 0.5892], ["O", "2i", 0.2018, 0.6043, 0.6359], ["O", "2i", 0.1767, 0.5741, 0.2668], ["O", "2i", 0.2376, 0.1616, 0.3541], ["O", "2i", 0.3143, 0.7738, 0.8168], ["O", "2i", 0.3522, 0.1598, 0.7187], ["O", "2i", 0.4147, 0.9457, 0.5961], ["O", "2i", 0.4059, 0.5614, 0.4153]], "relaxed_in": "r²SCAN+rVV10", "starting_structure": "a measured one from the Crystallography Open Database"}, "ground_state": {"method": "r²SCAN+rVV10", "program": "our DFT code", "energy_above_hull_meV_per_atom": 167, "magnetic_order": "none"}, "notes_on_the_results": {"notes": ["The remaining notes are on the crystal's structure and ground state.", "The crystal's relaxation moved far from the starting structure.", "Its volume ends 7% smaller than in the measured structure from which it began. The calculation leaves out thermal and zero-point expansion."]}, "run_times": {"this_property": ["Our DFT code, r²SCAN+rVV10 single point with Bader charges (66 atoms, 84 k-points): 46 s on 16 vCPUs (AMD EPYC)."]}}